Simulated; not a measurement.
{"formula": "BiRhTeO6", "space_group": "P-31c", "property": "effective masses", "method": {"name": "r²SCAN without spin–orbit coupling or phonons, as the bare bands' conductivity masses, averaged over each edge's carriers at 300 K", "program": "The DFT code and BoltzTraP2 26.3.1", "known_error": "We have no test on the edges of a gap that may lie between d levels, whose masses depend strongly on the functional."}, "notes": ["A carrier's mass is the harmonic mean over directions.", "The distance to the next band is the least at one k-point, among the states within 0.1 eV of the edge.", "Spin–orbit coupling on its heavy atoms can change the masses markedly.", "Coordinates of k are in the reciprocal axes of the conventional cell.", "The remaining notes are on the crystal's structure and ground state.", "In our tests on compounds of Rh, Ir, Pd, Pt or Au with oxygen or a halogen, the gap in r²SCAN was typically 30 to 50% narrower than HSE06's, which may itself be too wide.", "With spin–orbit coupling a gap in r²SCAN is usually too narrow, so it needn't be nearer the real one than the gap without."], "caution": "Some of these results are doubtful; see the notes after them.", "values": {"electron_mass_mₑ": 0.7, "electron_masses_by_direction_mₑ": {"in the ab plane": 0.78, "along c": 0.59}, "electron_density_of_states_mass_mₑ": 1.9, "effective_density_of_conduction_states_at_300_K_per_cm3": 6.6e+19, "conduction_bottom_at": "M", "distance_to_the_next_conduction_band_eV": 0.69, "hole_mass_mₑ": 2.0, "hole_masses_by_direction_mₑ": {"in the ab plane": 2.7, "along c": 1.3}, "hole_density_of_states_mass_mₑ": 3.3, "effective_density_of_valence_states_at_300_K_per_cm3": 1.5e+20, "valence_top_at": "near k = (0.65, −0.33, 0.27)", "distance_to_the_next_valence_band_eV": 0.17}, "structure": {"cell": {"a": 5.24, "c": 9.946}, "sites": [["Bi", "2b", 0, 0, 0], ["Rh", "2c", "1/3", "2/3", 0.25], ["Te", "2d", "2/3", "1/3", 0.25], ["O", "12i", 0.012, 0.3706, 0.6414]], "relaxed_in": "r²SCAN", "starting_structure": "a calculated one from the Alexandria database"}, "ground_state": {"method": "r²SCAN", "program": "dft", "energy_above_hull_meV_per_atom": 0, "magnetic_order": "none"}, "notes_on_the_results": {"notes": ["The gap of these bands, 1.40 eV, is well under HSE06's with spin–orbit coupling, 2.36, but HSE06 can overstate the gaps of such compounds, so either may be the nearer."]}, "run_times": {"this_property": ["r²SCAN single point with band energies, 2 runs (18 atoms, 48 k-points): 7 s (bands at 1 k-point) and 15 s (bands at 40 k-points) on 4 vCPUs (AMD EPYC).", "r²SCAN single point with band energies, 4 runs (18 atoms, 48 k-points): from 15 s (bands at 178 k-points) to 62 s (bands at 320 k-points) on 16 vCPUs, summing to 2.1 min.", "BoltzTraP2, band interpolation and Boltzmann transport (18 atoms, 6 bands, 363 irreducible k-points): 6 s on 4 vCPUs (Intel Xeon).", "Together these used 35 vCPU-minutes."]}}